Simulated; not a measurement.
{"formula": "BaI2", "space_group": "Pnma", "property": "spin–orbit splittings at the band edges", "method": {"name": "r²SCAN with spin–orbit coupling", "program": "dft", "known_error": "In our tests on 11 semiconductors with no atom heavier than tellurium, r²SCAN's split-off energies were typically 5% under the measured ones (in Carrier and Wei, arXiv:cond-mat/0403409), while its gaps are usually too narrow, and its spin splittings have had only one test against measurement (Sakano et al., arXiv:1205.3005)."}, "notes": ["The bands, and so the gap, were made self-consistent with spin–orbit coupling, with no atom moved.", "The crystal has an inversion, which with time reversal keeps every level twofold, so no band's spins are split.", "The remaining notes are on the crystal's structure and ground state.", "The gap of a halide in r²SCAN+rVV10 is typically 25 to 35% too narrow, by our tests.", "With spin–orbit coupling a gap in r²SCAN+rVV10 is usually too narrow, so it needn't be nearer the real one than the gap without."], "caution": "Some of these results are doubtful; see the notes after them.", "values": {"r²SCAN_gap_without_the_coupling_eV": 3.71, "r²SCAN_gap_with_the_coupling_eV": 3.4, "valence_top_at": "Γ", "conduction_bottom_at": "Γ", "valence_spin_splitting_meV": 0, "valence_spin_splitting_coefficient_α_eV_Å": 0, "conduction_spin_splitting_meV": 0, "conduction_spin_splitting_coefficient_α_eV_Å": 0}, "structure": {"cell": {"a": 8.886, "b": 5.272, "c": 10.692}, "sites": [["Ba", "4c", 0.2493, 0.25, 0.1213], ["I", "4c", 0.027, 0.25, 0.8316], ["I", "4c", 0.1439, 0.25, 0.431]], "relaxed_in": "r²SCAN+rVV10", "starting_structure": "a measured one from the Crystallography Open Database"}, "ground_state": {"method": "r²SCAN+rVV10", "program": "dft", "energy_above_hull_meV_per_atom": 0, "magnetic_order": "none"}, "notes_on_the_results": {"notes": ["Without the coupling, the valence edge at Γ has three levels within 88 meV. With it, the second pair of levels there lies 49 meV lower than the first, and the third 482 meV lower. The closest fit to one threefold level has a split-off energy of 453 meV. That doesn't count as a value, since without the coupling another level lies only 263 meV beyond them, and may be among those pairs.", "Without the coupling, the conduction edge isn't a threefold level that lies clear of the other bands, so it gets no split-off energy."]}, "run_times": {"this_property": ["r²SCAN single point, 2 runs (12 atoms): 11 s (24 k-points) and 21 s (90 k-points) on 4 vCPUs (AMD EPYC).", "r²SCAN single point with band energies (12 atoms, 24 k-points, bands at 58 k-points): 12 s on 16 vCPUs (AMD EPYC).", "r²SCAN single point with band energies (12 atoms, 24 k-points, bands at 14 k-points): 17 s on 4 vCPUs (AMD EPYC).", "r²SCAN+SOC single point with band energies (12 atoms, 24 k-points, with a search for the band edges over many further k-points): 20 s on 16 vCPUs (AMD EPYC).", "Together these used 12 vCPU-minutes."]}}